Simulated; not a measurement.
{"series": "the step X–H + H on an anion → bare X + H₂, in a cell of charge +1 (X is the site's own atom), at the dangling bonds in a stack of nitrided SiO₂ on the polar faces of 4H-SiC", "what_changes": "the site", "about": "These values are gathered from the members' own records, and the series may have further members that aren't given here. A pair of members is compared in the methods that have both. The methods disagree on it if two put it in opposite orders, each by more than any stated margin, and it's otherwise too close to tell if one is within that margin. Signs are counted likewise. A percentage is null where the mean size is within the margin. Agreement between methods doesn't show that they're right.", "quantities": [{"quantity": "the barrier from the start, in eV", "methods_and_checks": ["Plane-wave PAW DFT, with waves that fade out about a cutoff of 510 eV and end at 561, the one k-point (¼, ¼, ¼) and 0.01 eV of Gaussian smearing. A learned potential proposed each route, and r²SCAN and HSE06 each relaxed its ends and its elastic band, unless a member's note says otherwise. The other hybrids are single points on HSE06's path, and the other functionals on r²SCAN's. Each member has its own lowest route, so the partner atoms can differ, as well as what the series changes. A route has a start and an end. Each is this route's own local minimum, with the reactants or the products side by side, and their lowest form can lie well under it. A site alone was relaxed once from the clean stack's structure, with no search for lower forms. Against 10 measured activation energies of H₂'s reaction with dangling bonds and of the H's loss, with zero-point terms, HSE06 was 0.35 eV off on average (16% of their size). That missed our marks, but beat predicting no change between like cases. The others' mean misses were: HISS 0.36 eV (17%), r²SCAN 0.39 eV (18%). At the Si and Ge of a channel, its barriers counted from H₂ in the gas were on average 0.33 eV too low (21%), and its energies to free an H atom 0.48 eV too high (18%). Some of the measured barriers count from H₂ dissolved in the oxide, which could move that first error by 0.1 eV (6%) either way. Those are all in Si, SiGe, SiC or SiO₂, and no other material's, passivant's or step's energy was checked."], "members": [{"member": "a dangling bond on C, backed by three Si (a C adatom over a second-layer C), at H182, 0.5 Å into the amorphous SiO₂ from interface 1, the Si face, (0001), of 4H-SiC under nitrided SiO₂", "note": "In HSE06 and r²SCAN the step between the relaxed ends differs from its name, as C152–C181 also forms. In HSE06 and r²SCAN the program warned that an end may lie above its minimum, which would make the barrier from it too low. In HSE06 the path from the end has to climb at least 1.99 eV out of a well past the top, which is more than its barrier. So no rate is given that way. In HSE06 the path passes a well of at least 1.99 eV, so it is more than one step, and only one of its tops was climbed. In HSE06 the path dips at least 1.72 eV under its start on that side of the top, so the barrier from that dip is higher. In r²SCAN the path from the end has to climb at least 1.79 eV out of a well past the top, which is more than its barrier. So no rate is given that way. In r²SCAN the path passes a well of at least 1.79 eV, so it is more than one step, and only one of its tops was climbed. In r²SCAN the path dips at least 1.79 eV under its start on that side of the top, so the barrier from that dip is higher. In r²SCAN another route's start, with the reactants placed otherwise, lies 0.09 eV under this one's, so the barrier from there is that much higher.", "HSE06": 1.22, "HISS": 1.3, "r²SCAN": 1.06}, {"member": "a dangling bond on Si, backed by three C, at H183, 0.7 Å into the 4H-SiC from interface 1, the Si face, (0001), of 4H-SiC under nitrided SiO₂", "HSE06": 1.16, "HISS": 1.29, "r²SCAN": 1.08}], "agreement": {"margin": 0.05, "all methods": {"on_each_member's_sign": {"agree": 2, "disagree": 0}, "on_each_pair's_order": {"agree": 0, "disagree": 0, "too_close_to_tell": 1}}, "HISS against HSE06": {"on_each_member's_sign": {"agree": 2, "disagree": 0}, "on_each_pair's_order": {"agree": 0, "disagree": 0, "too_close_to_tell": 1}, "mean_difference": 0.105, "mean_absolute_difference_as_percent_of_the_mean_size": 8.8, "mean_absolute_difference_in_changes_between_members_as_percent_of_their_mean_size": 83.3}, "r²SCAN against HSE06": {"on_each_member's_sign": {"agree": 2, "disagree": 0}, "on_each_pair's_order": {"agree": 0, "disagree": 0, "too_close_to_tell": 1}, "mean_difference": -0.12, "mean_absolute_difference_as_percent_of_the_mean_size": 10.1, "mean_absolute_difference_in_changes_between_members_as_percent_of_their_mean_size": 133.3}}}, {"quantity": "the reverse barrier, in eV", "methods_and_checks": ["Plane-wave PAW DFT, with waves that fade out about a cutoff of 510 eV and end at 561, the one k-point (¼, ¼, ¼) and 0.01 eV of Gaussian smearing. A learned potential proposed each route, and r²SCAN and HSE06 each relaxed its ends and its elastic band, unless a member's note says otherwise. The other hybrids are single points on HSE06's path, and the other functionals on r²SCAN's. Each member has its own lowest route, so the partner atoms can differ, as well as what the series changes. A route has a start and an end. Each is this route's own local minimum, with the reactants or the products side by side, and their lowest form can lie well under it. A site alone was relaxed once from the clean stack's structure, with no search for lower forms. Against 10 measured activation energies of H₂'s reaction with dangling bonds and of the H's loss, with zero-point terms, HSE06 was 0.35 eV off on average (16% of their size). That missed our marks, but beat predicting no change between like cases. The others' mean misses were: HISS 0.36 eV (17%), r²SCAN 0.39 eV (18%). At the Si and Ge of a channel, its barriers counted from H₂ in the gas were on average 0.33 eV too low (21%), and its energies to free an H atom 0.48 eV too high (18%). Some of the measured barriers count from H₂ dissolved in the oxide, which could move that first error by 0.1 eV (6%) either way. Those are all in Si, SiGe, SiC or SiO₂, and no other material's, passivant's or step's energy was checked."], "members": [{"member": "a dangling bond on C, backed by three Si (a C adatom over a second-layer C), at H182, 0.5 Å into the amorphous SiO₂ from interface 1, the Si face, (0001), of 4H-SiC under nitrided SiO₂", "note": "In HSE06 and r²SCAN the step between the relaxed ends differs from its name, as C152–C181 also forms. In HSE06 and r²SCAN the program warned that an end may lie above its minimum, which would make the barrier from it too low. In HSE06 the path from the end has to climb at least 1.99 eV out of a well past the top, which is more than its barrier. So no rate is given that way. In HSE06 the path passes a well of at least 1.99 eV, so it is more than one step, and only one of its tops was climbed. In HSE06 the path dips at least 1.72 eV under its start on that side of the top, so the barrier from that dip is higher. In r²SCAN the path from the end has to climb at least 1.79 eV out of a well past the top, which is more than its barrier. So no rate is given that way. In r²SCAN the path passes a well of at least 1.79 eV, so it is more than one step, and only one of its tops was climbed. In r²SCAN the path dips at least 1.79 eV under its start on that side of the top, so the barrier from that dip is higher. In r²SCAN another route's start, with the reactants placed otherwise, lies 0.09 eV under this one's, so the barrier from there is that much higher.", "HSE06": 0.94, "HISS": 1.05, "r²SCAN": 0.98}, {"member": "a dangling bond on Si, backed by three C, at H183, 0.7 Å into the 4H-SiC from interface 1, the Si face, (0001), of 4H-SiC under nitrided SiO₂", "HSE06": 0.09, "HISS": 0.13, "r²SCAN": 0.08}], "agreement": {"margin": 0.05, "all methods": {"on_each_member's_sign": {"agree": 2, "disagree": 0}, "on_each_pair's_order": {"agree": 1, "disagree": 0}}, "HISS against HSE06": {"on_each_member's_sign": {"agree": 2, "disagree": 0}, "on_each_pair's_order": {"agree": 1, "disagree": 0}, "mean_difference": 0.075, "mean_absolute_difference_as_percent_of_the_mean_size": 14.6, "mean_absolute_difference_in_changes_between_members_as_percent_of_their_mean_size": 8.2}, "r²SCAN against HSE06": {"on_each_member's_sign": {"agree": 2, "disagree": 0}, "on_each_pair's_order": {"agree": 1, "disagree": 0}, "mean_difference": 0.015, "mean_absolute_difference_as_percent_of_the_mean_size": 4.9, "mean_absolute_difference_in_changes_between_members_as_percent_of_their_mean_size": 5.9}}}, {"quantity": "the reaction energy, in eV", "methods_and_checks": ["Plane-wave PAW DFT, with waves that fade out about a cutoff of 510 eV and end at 561, the one k-point (¼, ¼, ¼) and 0.01 eV of Gaussian smearing. A learned potential proposed each route, and r²SCAN and HSE06 each relaxed its ends and its elastic band, unless a member's note says otherwise. The other hybrids are single points on HSE06's path, and the other functionals on r²SCAN's. Each member has its own lowest route, so the partner atoms can differ, as well as what the series changes. A route has a start and an end. Each is this route's own local minimum, with the reactants or the products side by side, and their lowest form can lie well under it. A site alone was relaxed once from the clean stack's structure, with no search for lower forms. Against 10 measured activation energies of H₂'s reaction with dangling bonds and of the H's loss, with zero-point terms, HSE06 was 0.35 eV off on average (16% of their size). That missed our marks, but beat predicting no change between like cases. The others' mean misses were: HISS 0.36 eV (17%), r²SCAN 0.39 eV (18%). At the Si and Ge of a channel, its barriers counted from H₂ in the gas were on average 0.33 eV too low (21%), and its energies to free an H atom 0.48 eV too high (18%). Some of the measured barriers count from H₂ dissolved in the oxide, which could move that first error by 0.1 eV (6%) either way. Those are all in Si, SiGe, SiC or SiO₂, and no other material's, passivant's or step's energy was checked."], "members": [{"member": "a dangling bond on C, backed by three Si (a C adatom over a second-layer C), at H182, 0.5 Å into the amorphous SiO₂ from interface 1, the Si face, (0001), of 4H-SiC under nitrided SiO₂", "note": "In HSE06 and r²SCAN the step between the relaxed ends differs from its name, as C152–C181 also forms. In HSE06 and r²SCAN the program warned that an end may lie above its minimum, which would make the barrier from it too low. In HSE06 the path from the end has to climb at least 1.99 eV out of a well past the top, which is more than its barrier. So no rate is given that way. In HSE06 the path passes a well of at least 1.99 eV, so it is more than one step, and only one of its tops was climbed. In HSE06 the path dips at least 1.72 eV under its start on that side of the top, so the barrier from that dip is higher. In r²SCAN the path from the end has to climb at least 1.79 eV out of a well past the top, which is more than its barrier. So no rate is given that way. In r²SCAN the path passes a well of at least 1.79 eV, so it is more than one step, and only one of its tops was climbed. In r²SCAN the path dips at least 1.79 eV under its start on that side of the top, so the barrier from that dip is higher. In r²SCAN another route's start, with the reactants placed otherwise, lies 0.09 eV under this one's, so the barrier from there is that much higher.", "HSE06": 0.27, "HISS": 0.25, "r²SCAN": 0.08}, {"member": "a dangling bond on Si, backed by three C, at H183, 0.7 Å into the 4H-SiC from interface 1, the Si face, (0001), of 4H-SiC under nitrided SiO₂", "HSE06": 1.08, "HISS": 1.16, "r²SCAN": 1.0}], "agreement": {"margin": 0.05, "all methods": {"on_each_member's_sign": {"agree": 2, "disagree": 0}, "on_each_pair's_order": {"agree": 1, "disagree": 0}}, "HISS against HSE06": {"on_each_member's_sign": {"agree": 2, "disagree": 0}, "on_each_pair's_order": {"agree": 1, "disagree": 0}, "mean_difference": 0.03, "mean_absolute_difference_as_percent_of_the_mean_size": 7.4, "mean_absolute_difference_in_changes_between_members_as_percent_of_their_mean_size": 12.3}, "r²SCAN against HSE06": {"on_each_member's_sign": {"agree": 2, "disagree": 0}, "on_each_pair's_order": {"agree": 1, "disagree": 0}, "mean_difference": -0.135, "mean_absolute_difference_as_percent_of_the_mean_size": 20.0, "mean_absolute_difference_in_changes_between_members_as_percent_of_their_mean_size": 13.6}}}]}